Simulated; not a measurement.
{"formula": "Mg2InIrO6", "space_group": "R3", "property": "refractive index and optical absorption", "method": {"name": "r²SCAN by independent particles, moved to HSE06's gap, without excitons, local fields, phonons or spin–orbit coupling", "program": "dft", "known_error": "We have no test on magnets, and in our tests on 54 other crystals with direct gaps over 1.2 eV, it missed the refractive index measured below the gap by 3% on average."}, "notes": ["Spin–orbit coupling, which is left out, may change the gap and this spectrum.", "The onsets share the error of HSE06's gap. In our one test on a magnet of a 4d or 5d metal HSE06's gap was about 2 eV wider than the measured one, and in 44 magnetic insulators of 3d metals it missed by 0.7 eV on average.", "The remaining notes are on the crystal's structure and ground state.", "The magnetic orders were compared without spin–orbit coupling, which is strong on Ir, and can change which is lowest.", "r²SCAN can choose the wrong magnetic order, or give one to a crystal that really has none."], "caution": "Some of these results are doubtful; see the notes after them.", "structure": {"cell": {"a": 5.22, "c": 14.03}, "sites": [["Mg", "3a", 0, 0, 0], ["Mg", "3a", 0, 0, 0.4927], ["In", "3a", 0, 0, 0.209], ["Ir", "3a", 0, 0, 0.6963], ["O", "9b", 0.0121, 0.7154, 0.6049], ["O", "9b", 0.0256, 0.3394, 0.7658]], "relaxed_in": "r²SCAN", "starting_structure": "a calculated one from the Alexandria database"}, "values": {"refractive_index_at_long_wavelengths": 2.58, "electronic_permittivity": 6.63, "refractive_index_at_589_nm": 1.73, "refractive_index_at_589_nm_by_polarisation": {"across c": 1.83, "along c": 1.51}, "birefringence_at_long_wavelengths": 0.238, "birefringence_at_589_nm": 1.308, "abbe_number": null, "onset_of_direct_absorption_at_1_per_μm_eV": 1.55, "onset_above_band_gap_eV": 0.02, "onset_of_direct_absorption_at_10_per_μm_eV": 1.58, "direct_absorption_at_589_nm_per_μm": 26, "efficiency_of_an_ideal_solar_cell_0.5_μm_thick_by_direct_absorption_percent": 29.6}, "ground_state": {"method": "r²SCAN", "program": "dft", "energy_above_hull_meV_per_atom": 74, "magnetic_order": "antiferromagnetic"}, "notes_on_the_results": {"notes": ["Every transition is moved up by 1.19 eV, which makes the least direct gap 1.55 eV, as in HSE06. The band gap in HSE06 is 1.52 eV, and without phonons nothing is absorbed between the two.", "The transition across r²SCAN's least direct gap is weak: its Kane energy 2|p|²/m is 0.02 eV, as a mean over polarisations (0.00 across c and 0.04 along c). No transition at that point up to 3.0 eV higher has a mean Kane energy of 1 eV. But absorption is strong just above that gap, so the transition across the least direct gap doesn't describe the edge.", "Up to 9 eV, the mean ε₂, smoothed by 0.1 eV, has peaks of 8.9 at 1.7 eV, 3.1 at 2.6 eV, 4.1 at 3.6 eV and 5.9 at 7.6 eV.", "Light of 589 nm lies above the direct gap, so the index there is the real part of a complex one, which we haven't tested and which can change fast with the wavelength. The mean index doesn't rise from 656 nm to 486, where it is 2.69 and 2.28, so it has no Abbe number.", "Sunlight (AM1.5G) offers 28.2 mA/cm² above the band gap of 1.52 eV, of which a film 500 nm thick on a mirror, with no reflection at its front, absorbs 26.3. With only the radiative loss of a perfect absorber with that gap, a film's efficiency would be 29.6%. That is as uncertain as the absorption near the edge.", "The shift exceeds the gap that it corrects, so the strength of the absorption near the edge is uncertain. Where that absorption is strong, the index is uncertain too, even at long wavelengths. In a magnet one shift for all transitions is crude, and those within an ion's own shell, which colour many such crystals, are missing. Its magnetic order, with its orbitals, has less symmetry than the given structure, and so adds to any difference between polarisations. Domains, or warmth, would average that part out. If p, d or f levels of Ir form a band edge, spin–orbit coupling mixes them, which can brighten a weak or forbidden transition, though not one that parity forbids.", "The order of its spins splits polarisations that the given structure makes alike, so the spread of the onsets is unsure, and the birefringence may owe something to that order.", "HSE06 can hold up moments and open a false gap in a compound of a 4d or 5d metal that is really a metal, as many ruthenates and molybdates are.", "The remaining notes are on the crystal's structure and ground state.", "In its magnetic order, a distortion strains the crystal by up to 0.8% and shifts atoms by up to 0.05 Å, which is averaged out in the structure that is given.", "Without a U, the gap in r²SCAN of a compound with moments on an open d shell can be several times too narrow.", "By the formula's charges, its Ir has four 5d electrons, and in an octahedron spin–orbit coupling usually leaves such an ion with no moment (J = 0). So the real crystal may well have no moments on Ir, and no order of them. In our tests K₂OsBr₆ and Ba₂YIrO₆ kept their moments even with the coupling, though both are really non-magnetic (Warzanowski et al., doi:10.1103/PhysRevB.108.125120, 2023; and Hammerath et al., arXiv:1707.06027, 2017)."]}, "run_times": {"this_property": ["HSE06 single point with band energies (20 atoms, 32 k-points, bands at 3 k-points, spin-polarised): 82 s on 16 vCPUs (AMD EPYC).", "r²SCAN single point with independent-particle optics (20 atoms, 256 k-points, 148 bands, k·p interpolation between the k-points, spin-polarised): 2.9 min on 16 vCPUs (AMD EPYC).", "r²SCAN single point with independent-particle optics (20 atoms, 256 k-points, 1 k-point for the optics, 33 empty bands, spin-polarised): 77 s on 16 vCPUs (AMD EPYC).", "Together these used 88 vCPU-minutes."]}}